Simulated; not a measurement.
{"material": "amorphous SiO₂/largely crystalline HfO₂ with an oxide layer of 75% Ta and 25% Ga", "family": "dipole layers between amorphous silica and largely crystalline hafnia", "design": {"dopant": "Ga", "codopant": "Ta", "share": 75}, "added_cations_1e14_per_cm2": {"Ga": 1.81, "Ta": 5.44}, "method": "Learned potentials made this structure. NEP89 quenched the two films, and PET-MAD relaxed them, and then, with every mass set to 25 u, melted the middle of the stack at 5000 K, held it at 3200 K for 4.5 ps, cooled it to 1400 K in 9 ps and then to 100 K, and relaxed it. r²SCAN at 500 eV (PAW, Γ point, dipole correction) then relaxed it for up to 12 steps, towards 0.12 eV/Å. Atoms tagged 0 stayed where the potentials put them, and those tagged 2 moved as one body. The undoped stacks' and crystalline oxides' values were calculated beforehand in the DFT code, with the same PAW files. A threshold shift is the vacuum step of a blank, which is the same stack with a layer of HfO₂, less this stack's.", "check_against_measurements": "This method missed its check: for six elements, differences between mean shifts were 0.32 V off, where 0.25 was allowed and predicting no change gives 0.44. That supports a large change's direction, and not its size. The other quantities are unchecked. No measured shift was compared for Ga.", "limits": "There is no silicon channel, gate metal or fixed charge, and the layer was put at the interface by hand. The potentials have no explicit long-range electrostatics. PET-MAD's energies favour large dipoles more than r²SCAN's do, so it probably exaggerates differences between layers. The slab's free faces can set its gap. The melt's height is fixed by an assumed volume for each oxide, which the added thickness mostly repeats.", "note": "This is one small glass. Its step scatters from glass to glass by 0.6 to 1.2 V, depending on the layer, so only the mean of many is a prediction. A state's shares are as the DFT code divides it among the atoms, and another division would give other shares.", "zero_of_the_shifts": "The blank only adds HfO₂ to HfO₂, which should shift nothing, yet its vacuum step lies 0.26 ± 0.05 V from that of the stack with no layer, for an unknown cause. So the zero of these shifts is unsure by about that much, and those from the blank were mostly more negative than the measured ones. This layer's mean shift is negative from the blank and positive from the stack with no layer, so the calculation doesn't show which way it moves a threshold.", "threshold_shift_of_all_cells_V": {"mean": -0.124, "standard_error": 0.075, "cells": 127, "mean_from_the_stack_with_no_layer": 0.145}, "r2SCAN": {"vacuum_step_hafnia_less_silica_eV": -1.711, "slab_gap_eV": 4.506, "highest_filled_state_shares": {"O": 0.94, "Si": 0.0, "Hf": 0.04, "Ta": 0.01, "Ga": 0.0}, "lowest_empty_state_shares": {"O": 0.37, "Si": 0.01, "Hf": 0.12, "Ta": 0.5, "Ga": 0.0}, "threshold_shift_V": 0.297, "largest_force_left_eV_per_angstrom": 0.735, "dopants": {"Ga": {"effective_coordination_number": 4.82, "oxygen_bond_angstrom": 1.912, "share_of_its_oxygens_on_Si": 0.0, "share_of_its_oxygens_on_Hf": 0.7}, "Ta": {"effective_coordination_number": 4.87, "oxygen_bond_angstrom": 1.928, "share_of_its_oxygens_on_Si": 0.15, "share_of_its_oxygens_on_Hf": 0.62}}, "Si_O_Si_bridges": 45, "oxygens_on_one_Si": 6, "O_O_bonds": 0}, "structure_from_the_learned_potentials": {"cell_angstrom": [10.5, 10.5, 29.0], "elements": "O O O O O Si Si O Si Si Si O Si Si O O O Si O Si Si O O Si Si Si O O O O O Si O O O O O O O O Si O O O Si O O O O O O O O Si O O O Si Si O Si Si Si O Si O Si O O O O O Hf O O O Hf O Hf O O O O O O O Hf O O O Hf Hf O O O O Hf O O O O O O Hf Hf O Hf O Hf O O Hf O O Hf Hf O O Hf O Hf O Hf O Hf O Hf O O Hf O Hf O O Hf O O O O O O O Hf Hf O Ta O O O O O O Ga Ta O Ta O Ga O O O O O Ta O O Ta Ta O O", "tags": "10101100000011110010110100110001001100111010000101011100101101001011011021122222121211221221222121211111111222211122211221121112221212122121121111111111111111111111111111", "positions_angstrom": [[9.035, 7.806, 9.748], [6.463, 9.793, 5.028], [7.24, 5.649, 12.342], [7.145, 3.904, 5.409], [5.099, 4.277, 12.836], [9.411, 0.781, 8.834], [5.062, 9.721, 5.866], [4.737, 3.018, 5.952], [2.286, 0.317, 5.945], [1.471, 7.931, 7.214], [6.609, 5.971, 8.301], [3.157, 4.156, 7.682], [1.915, 6.621, 11.163], [8.233, 4.501, 11.648], [1.132, 8.162, 8.76], [5.344, 1.588, 12.706], [5.326, 6.929, 7.926], [5.747, 4.28, 6.144], [2.532, 8.24, 13.792], [3.699, 2.698, 7.142], [10.49, 8.5, 9.849], [5.118, 3.111, 10.556], [3.79, 0.089, 5.31], [5.746, 3.013, 12.032], [8.681, 3.822, 5.977], [6.807, 9.943, 8.295], [10.144, 10.1, 9.714], [3.296, 7.41, 11.442], [4.597, 8.189, 5.756], [6.177, 4.528, 7.694], [0.676, 4.201, 8.321], [3.974, 2.206, 9.877], [8.748, 3.639, 7.596], [8.982, 10.395, 5.089], [9.538, 4.604, 12.562], [6.852, 6.402, 9.866], [1.889, 9.407, 6.657], [8.011, 6.479, 7.58], [9.824, 2.19, 9.516], [7.759, 0.68, 8.82], [2.152, 4.323, 8.974], [4.516, 2.015, 8.36], [2.782, 1.155, 13.122], [9.978, 0.842, 7.305], [9.97, 1.032, 5.689], [5.452, 10.163, 7.405], [8.366, 7.775, 5.266], [2.56, 3.034, 9.896], [2.732, 6.909, 6.962], [0.708, 7.754, 11.123], [0.962, 0.732, 5.081], [4.448, 9.552, 12.598], [3.827, 0.823, 10.707], [3.842, 8.051, 12.835], [9.45, 2.54, 5.33], [2.49, 1.681, 6.819], [5.048, 7.009, 13.289], [7.912, 9.303, 5.607], [7.514, 7.855, 10.314], [6.598, 8.989, 9.58], [9.066, 6.73, 6.321], [5.923, 5.616, 13.34], [4.341, 6.862, 6.617], [4.889, 5.607, 5.712], [4.065, 0.611, 12.322], [9.337, 5.275, 5.639], [9.682, 3.696, 8.921], [7.359, 3.142, 11.866], [0.046, 7.358, 6.651], [2.18, 5.694, 9.839], [8.879, 4.532, 10.107], [7.828, 9.237, 7.241], [9.651, 9.346, 22.432], [1.273, 7.866, 19.326], [1.57, 10.481, 15.28], [0.264, 0.596, 22.153], [6.982, 7.596, 23.523], [5.831, 2.346, 23.962], [4.392, 2.344, 22.443], [3.023, 9.338, 23.905], [7.787, 5.228, 17.706], [0.579, 5.846, 23.968], [0.079, 6.933, 14.355], [5.832, 5.849, 23.962], [10.188, 8.738, 16.458], [9.539, 2.173, 20.29], [6.983, 4.097, 23.528], [3.022, 5.841, 23.916], [3.785, 9.369, 20.413], [0.264, 4.094, 22.156], [9.648, 2.346, 22.435], [3.21, 7.565, 19.772], [2.986, 0.594, 21.957], [5.511, 4.094, 22.146], [3.022, 2.337, 23.921], [0.362, 3.066, 14.316], [9.65, 5.846, 22.431], [0.85, 2.262, 16.673], [0.579, 2.344, 23.972], [9.478, 3.392, 17.934], [6.628, 9.443, 19.831], [2.153, 5.493, 18.695], [9.288, 9.376, 20.236], [8.685, 6.595, 16.643], [3.037, 0.678, 19.865], [8.475, 1.856, 15.651], [10.45, 9.222, 18.375], [5.513, 7.592, 22.137], [4.394, 5.842, 22.442], [2.989, 7.582, 21.957], [8.27, 2.35, 23.9], [8.124, 4.367, 19.529], [4.266, 8.113, 18.203], [5.649, 9.906, 16.141], [1.731, 7.592, 23.542], [1.729, 4.091, 23.548], [8.239, 4.096, 21.943], [7.079, 2.544, 19.623], [4.944, 4.08, 15.977], [8.239, 0.6, 21.943], [6.98, 0.597, 23.526], [9.757, 5.46, 20.247], [1.976, 1.895, 14.785], [8.27, 9.347, 23.893], [3.345, 4.107, 19.73], [1.943, 2.613, 19.598], [7.711, 7.721, 19.838], [2.986, 4.084, 21.964], [0.58, 9.344, 23.969], [4.396, 9.342, 22.434], [4.366, 0.456, 18.392], [1.731, 0.592, 23.544], [4.355, 2.313, 20.28], [0.267, 7.597, 22.148], [0.283, 1.992, 18.669], [5.831, 9.346, 23.956], [8.271, 5.85, 23.895], [4.534, 3.774, 18.115], [8.241, 7.594, 21.941], [2.056, 7.804, 16.311], [10.012, 9.344, 13.691], [5.509, 0.596, 22.141], [5.579, 2.054, 18.402], [8.095, 0.608, 19.772], [1.396, 0.128, 18.886], [9.694, 3.135, 15.995], [4.141, 5.864, 20.35], [7.624, 8.301, 11.891], [9.261, 4.876, 15.334], [7.03, 5.91, 20.113], [6.196, 5.196, 14.881], [6.962, 0.52, 17.956], [6.917, 0.792, 15.825], [8.211, 8.85, 13.654], [9.453, 0.484, 18.254], [0.33, 5.198, 13.803], [3.533, 2.933, 15.302], [0.315, 6.254, 19.029], [3.942, 5.708, 16.555], [7.387, 10.355, 14.238], [7.937, 7.586, 14.956], [9.285, 7.468, 18.564], [0.153, 5.925, 17.208], [0.994, 8.765, 14.898], [1.734, 5.002, 15.173], [1.542, 5.611, 12.391], [5.727, 9.278, 17.866], [2.126, 6.019, 16.66], [7.049, 7.934, 17.732], [6.0, 2.378, 16.431]]}, "structure_after_r2SCAN": {"cell_angstrom": [10.5, 10.5, 29.0], "elements": "O O O O O Si Si O Si Si Si O Si Si O O O Si O Si Si O O Si Si Si O O O O O Si O O O O O O O O Si O O O Si O O O O O O O O Si O O O Si Si O Si Si Si O Si O Si O O O O O Hf O O O Hf O Hf O O O O O O O Hf O O O Hf Hf O O O O Hf O O O O O O Hf Hf O Hf O Hf O O Hf O O Hf Hf O O Hf O Hf O Hf O Hf O Hf O O Hf O Hf O O Hf O O O O O O O Hf Hf O Ta O O O O O O Ga Ta O Ta O Ga O O O O O Ta O O Ta Ta O O", "tags": "10101100000011110010110100110001001100111010000101011100101101001011011021122222121211221221222121211111111222211122211221121112221212122121121111111111111111111111111111", "positions_angstrom": [[9.14, 7.734, 9.677], [6.463, 9.793, 5.028], [7.556, 5.488, 12.342], [7.145, 3.904, 5.409], [5.434, 4.056, 12.935], [9.403, 0.77, 8.828], [5.062, 9.721, 5.866], [4.737, 3.018, 5.952], [2.286, 0.317, 5.945], [1.471, 7.931, 7.214], [6.609, 5.971, 8.301], [3.157, 4.156, 7.682], [2.031, 6.638, 11.07], [8.506, 4.333, 11.644], [1.191, 8.2, 8.75], [5.628, 1.388, 12.567], [5.326, 6.929, 7.926], [5.747, 4.28, 6.144], [2.937, 8.05, 13.743], [3.699, 2.698, 7.142], [10.551, 8.503, 9.833], [5.193, 3.087, 10.579], [3.79, 0.089, 5.31], [5.981, 2.854, 11.968], [8.681, 3.822, 5.977], [6.807, 9.943, 8.295], [10.127, 10.086, 9.715], [3.483, 7.3, 11.342], [4.597, 8.189, 5.756], [6.177, 4.528, 7.694], [0.676, 4.201, 8.321], [4.027, 2.207, 9.891], [8.748, 3.639, 7.596], [8.982, 10.395, 5.089], [9.849, 4.275, 12.507], [6.893, 6.377, 9.866], [1.889, 9.407, 6.657], [8.011, 6.479, 7.58], [9.837, 2.172, 9.507], [7.751, 0.691, 8.81], [2.163, 4.315, 8.963], [4.516, 2.015, 8.36], [3.093, 0.9, 13.141], [9.978, 0.842, 7.305], [9.97, 1.032, 5.689], [5.452, 10.163, 7.405], [8.366, 7.775, 5.266], [2.618, 3.06, 9.924], [2.732, 6.909, 6.962], [0.85, 7.8, 11.085], [0.962, 0.732, 5.081], [4.752, 9.37, 12.412], [3.934, 0.782, 10.662], [4.172, 7.868, 12.695], [9.45, 2.54, 5.33], [2.49, 1.681, 6.819], [5.34, 6.803, 13.171], [7.912, 9.303, 5.607], [7.623, 7.805, 10.261], [6.687, 8.959, 9.576], [9.066, 6.73, 6.321], [6.254, 5.438, 13.345], [4.341, 6.862, 6.617], [4.889, 5.607, 5.712], [4.326, 0.437, 12.224], [9.337, 5.275, 5.639], [9.715, 3.672, 8.893], [7.582, 2.993, 11.743], [0.046, 7.358, 6.651], [2.219, 5.735, 9.725], [9.021, 4.546, 10.095], [7.828, 9.237, 7.241], [10.525, 8.781, 22.281], [2.107, 7.295, 19.19], [1.885, 10.233, 15.318], [1.138, 0.031, 22.001], [7.856, 7.03, 23.372], [6.705, 1.78, 23.811], [5.266, 1.779, 22.291], [3.897, 8.772, 23.754], [8.891, 4.53, 17.413], [1.453, 5.281, 23.817], [0.515, 6.605, 14.549], [6.706, 5.284, 23.811], [10.619, 8.342, 16.374], [10.418, 1.505, 20.202], [7.857, 3.531, 23.377], [3.896, 5.275, 23.765], [4.652, 8.795, 20.258], [1.138, 3.529, 22.004], [10.522, 1.781, 22.284], [4.056, 7.003, 19.588], [3.86, 0.029, 21.806], [6.385, 3.529, 21.995], [3.896, 1.771, 23.77], [0.87, 3.019, 14.438], [10.524, 5.281, 22.28], [1.429, 2.119, 16.665], [1.453, 1.778, 23.821], [10.43, 3.052, 18.26], [7.528, 8.916, 19.632], [2.875, 4.923, 18.593], [10.179, 8.81, 20.067], [9.41, 6.358, 16.361], [3.889, 0.112, 19.721], [9.127, 1.824, 15.907], [11.311, 8.678, 18.257], [6.387, 7.027, 21.986], [5.268, 5.277, 22.29], [3.863, 7.017, 21.805], [9.144, 1.784, 23.749], [8.949, 3.842, 19.504], [5.11, 7.61, 18.024], [6.514, 9.443, 16.019], [2.605, 7.026, 23.39], [2.603, 3.526, 23.397], [9.113, 3.531, 21.792], [7.922, 2.035, 19.503], [5.504, 3.678, 15.893], [9.113, 0.035, 21.792], [7.854, 0.031, 23.374], [10.535, 5.05, 20.17], [2.359, 1.672, 14.822], [9.144, 8.781, 23.742], [4.081, 3.592, 19.582], [2.783, 1.996, 19.515], [8.616, 7.189, 19.673], [3.86, 3.518, 21.813], [1.454, 8.778, 23.818], [5.27, 8.777, 22.283], [5.233, -0.059, 18.264], [2.605, 0.027, 23.392], [5.196, 1.777, 20.124], [1.141, 7.031, 21.996], [1.134, 1.438, 18.537], [6.705, 8.781, 23.804], [9.145, 5.284, 23.744], [5.306, 3.317, 18.01], [9.115, 7.028, 21.789], [2.529, 7.536, 16.289], [10.498, 8.959, 13.551], [6.383, 0.031, 21.989], [6.368, 1.601, 18.306], [8.953, 0.099, 19.62], [2.278, -0.436, 18.688], [10.187, 3.226, 16.299], [4.97, 5.309, 20.197], [7.845, 8.219, 11.834], [9.644, 4.686, 15.11], [7.818, 5.423, 19.814], [6.602, 5.041, 14.871], [7.769, 0.098, 17.808], [7.699, 0.522, 15.816], [8.65, 8.683, 13.525], [10.294, -0.044, 18.115], [0.69, 4.888, 13.727], [3.977, 2.605, 15.338], [1.121, 5.651, 18.849], [4.523, 5.294, 16.546], [8.117, 10.309, 14.177], [8.433, 7.402, 14.796], [10.16, 6.876, 18.367], [0.931, 5.248, 16.969], [1.427, 8.503, 14.838], [2.494, 4.967, 14.703], [1.635, 5.597, 12.238], [6.561, 8.785, 17.713], [2.749, 5.698, 16.337], [7.891, 7.391, 17.564], [6.568, 1.949, 16.285]]}, "run_times": ["melt and quench of 2 cells with the learned potential PET-MAD, 64 runs (170 atoms): 2,412 to 5,219 s each on 4 vCPUs (AMD EPYC, Intel Xeon).", "r²SCAN relaxation, 128 runs (170 atoms): 120 to 754 s each on 16 vCPUs (AMD EPYC, Intel Xeon).", "HSE06 single point, 4 runs (170 atoms): 473 to 785 s each on 16 vCPUs (AMD EPYC, Intel Xeon)."]}